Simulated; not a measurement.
{"formula": "CaMnO3", "space_group": "Pnma", "property": "a calculation that gave no result", "of": {"calculation": "magnetocrystalline anisotropy", "settings": {"functional": "r2SCAN", "self-consistent": false}}, "method": {"name": "magnetocrystalline anisotropy, for the crystal as relaxed in r²SCAN+U (U = 1.7 eV on Mn)", "program": "dft"}, "notes": ["The remaining notes are on the crystal's structure and ground state.", "In our tests on oxides, the gap in r²SCAN with a U missed measured ones by 0.5 eV on average, and was about as often too wide as too narrow.", "r²SCAN+U can choose the wrong magnetic order, or give one to a crystal that really has none."], "structure": {"cell": {"a": 5.282, "b": 7.432, "c": 5.248}, "sites": [["Ca", "4c", 0.0385, 0.25, 0.4927], ["Mn", "4a", 0, 0, 0], ["O", "4c", 0.4876, 0.25, 0.5697], ["O", "8d", 0.2121, 0.5362, 0.7111]], "relaxed_in": "r²SCAN+U (U = 1.7 eV on Mn)", "starting_structure": "a calculated one from the Materials Project"}, "ground_state": {"method": "r²SCAN+U", "program": "dft", "energy_above_hull_meV_per_atom": 12, "magnetic_order": "antiferromagnetic"}, "notes_on_the_results": {"notes": ["The anisotropy is not settled, since the spins' response to spin–orbit coupling comes out unstable. An unstable response may be the method's fault, or the calculated collinear order may be no minimum."]}, "run_times": {"this_calculation": ["r²SCAN single point with force-theorem magnetic anisotropy, stopped by an error, 3 runs (20 atoms, 54 k-points, spin-polarised): 14 to 27 s each on 16 vCPUs (AMD EPYC), summing to 66 s."]}}